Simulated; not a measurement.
{"formula": "Ba4AlSbO8", "space_group": "Cmmm", "property": "band gap under pressure", "method": {"name": "r²SCAN, from cells of slightly less and more volume with the shape and atoms relaxed, at 0 K", "program": "dft", "known_error": "In our tests of r²SCAN on nine mostly stiff crystals without moments, the gap's dE/d ln V was on average 1.0 eV from the measured one and its dE/dP 7 meV per GPa, though a soft crystal's error per GPa can be many times that."}, "notes": ["The slopes leave out spin–orbit coupling, which can change them.", "The remaining notes are on the crystal's structure and ground state.", "The gap in r²SCAN is typically 20 to 30% too narrow, by our tests."], "caution": "Some of these results are doubtful; see the notes after them.", "values": {"gap_slope_with_pressure_meV_per_GPa": null, "gap_slope_with_log_volume_eV": null, "least_direct_gap_slope_with_log_volume_eV": null, "hydrostatic_bulk_modulus_GPa": 104}, "structure": {"cell": {"a": 5.702, "b": 13.236, "c": 5.696}, "sites": [["Ba", "4i", 0, 0.3521, 0], ["Ba", "4j", 0, 0.1441, 0.5], ["Al", "2a", 0, 0, 0], ["Sb", "2c", 0.5, 0, 0.5], ["O", "4i", 0, 0.1434, 0], ["O", "4j", 0, 0.3487, 0.5], ["O", "8o", 0.2512, 0, 0.2513]], "relaxed_in": "r²SCAN", "starting_structure": "a calculated one, made by putting other elements into a structure from the Materials Project or the Crystallography Open Database and relaxing it with the learned potential PET-OMat"}, "ground_state": {"method": "r²SCAN", "program": "dft", "energy_above_hull_meV_per_atom": 0, "band_gap_eV": 3.5, "band_gap_with_spin_orbit_eV": 3.5, "magnetic_order": "none"}, "notes_on_the_results": {"notes": ["With 2% less and more volume (steps of 0.02 in ln V), and the shape and atoms relaxed, the pressure changes by +2.20 and −1.95 GPa, which is a bulk modulus of 104 GPa. Each 1% of volume changes a by 0.35%, b by 0.30% and c by 0.35%.", "The r²SCAN gap changes by +34 meV when squeezed and by −97 meV when stretched. Those make no single slope. The squeezed side alone gives a dE/d ln V of −1.70 eV and the stretched side −4.85, and neither counts as a result.", "The least direct gap changes by +59 meV when squeezed and by −116 meV when stretched. Those make no single slope. The squeezed side alone gives a dE/d ln V of −2.94 eV and the stretched side −5.80, and neither counts as a result."]}, "run_times": {"this_property": ["r²SCAN relaxation in a fixed cell, 6 runs (14 atoms, 200 k-points): from 9 s (1 step) to 20 s (5 steps) on 16 vCPUs (AMD EPYC), summing to 92 s.", "r²SCAN single point with band energies, 3 runs (14 atoms, 48 k-points, bands at 35 k-points): 13 to 14 s each on 4 vCPUs (AMD EPYC), summing to 40 s.", "Together these used 27 vCPU-minutes."]}}